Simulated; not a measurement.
{"material": "amorphous SiO₂/largely crystalline HfO₂ with an oxide layer of 50% Ba and 50% Tl", "family": "dipole layers between amorphous silica and largely crystalline hafnia", "design": {"dopant": "Tl", "codopant": "Ba", "share": 50}, "added_cations_1e14_per_cm2": {"Ba": 3.63, "Tl": 3.63}, "method": "Learned potentials made this structure. NEP89 quenched the two films, and PET-MAD relaxed them, and then, with every mass set to 25 u, melted the middle of the stack at 5000 K, held it at 3200 K for 4.5 ps, cooled it to 1400 K in 9 ps and then to 100 K, and relaxed it. r²SCAN at 500 eV (PAW, Γ point, dipole correction) then relaxed it for up to 12 steps, towards 0.12 eV/Å. Atoms tagged 0 stayed where the potentials put them, and those tagged 2 moved as one body. The undoped stacks' and crystalline oxides' values were calculated beforehand in the DFT code, with the same PAW files. A threshold shift is the vacuum step of a blank, which is the same stack with a layer of HfO₂, less this stack's.", "check_against_measurements": "This method missed its check: for six elements, differences between mean shifts were 0.32 V off, where 0.25 was allowed and predicting no change gives 0.44. That supports a large change's direction, and not its size. The other quantities are unchecked. No measured shift was compared for Ba. No measured shift was compared for Tl.", "limits": "There is no silicon channel, gate metal or fixed charge, and the layer was put at the interface by hand. The potentials have no explicit long-range electrostatics. PET-MAD's energies favour large dipoles more than r²SCAN's do, so it probably exaggerates differences between layers. The slab's free faces can set its gap. The melt's height is fixed by an assumed volume for each oxide, which the added thickness mostly repeats.", "note": "This is one small glass. Its step scatters from glass to glass by 0.6 to 1.2 V, depending on the layer, so only the mean of many is a prediction. A state's shares are as the DFT code divides it among the atoms, and another division would give other shares.", "zero_of_the_shifts": "The blank only adds HfO₂ to HfO₂, which should shift nothing, yet its vacuum step lies 0.26 ± 0.05 V from that of the stack with no layer, for an unknown cause. So the zero of these shifts is unsure by about that much, and those from the blank were mostly more negative than the measured ones.", "threshold_shift_of_all_cells_V": {"mean": -1.198, "standard_error": 0.087, "cells": 123, "mean_from_the_stack_with_no_layer": -0.944}, "r2SCAN": {"vacuum_step_hafnia_less_silica_eV": -0.879, "slab_gap_eV": 3.443, "highest_filled_state_shares": {"O": 0.66, "Si": 0.01, "Hf": 0.03, "Ba": 0.01, "Tl": 0.29}, "lowest_empty_state_shares": {"O": 0.33, "Si": 0.01, "Hf": 0.06, "Ba": 0.05, "Tl": 0.54}, "threshold_shift_V": -0.983, "largest_force_left_eV_per_angstrom": 0.088, "dopants": {"Ba": {"effective_coordination_number": 5.51, "oxygen_bond_angstrom": 2.719, "share_of_its_oxygens_on_Si": 0.55, "share_of_its_oxygens_on_Hf": 0.45}, "Tl": {"effective_coordination_number": 3.57, "oxygen_bond_angstrom": 2.593, "share_of_its_oxygens_on_Si": 0.56, "share_of_its_oxygens_on_Hf": 0.44}}, "Si_O_Si_bridges": 46, "oxygens_on_one_Si": 5, "O_O_bonds": 0}, "structure_from_the_learned_potentials": {"cell_angstrom": [10.5, 10.5, 29.0], "elements": "O O O O Si O Si O O O O O Si O O Si Si Si O Si Si O O O Si O Si O O Si O O O Si O O O O O Si Si O O Si O O O O O Si Si O O O O O O Si Si O Si O O O Si Si O O Si O O Si O Hf Hf O O O O O O O O O O O O Hf O O Hf Hf O O O Hf Hf O O Hf O Hf Hf O Hf Hf Hf Hf O O Hf O Hf O O O O O O O O O O Hf O O O O Hf Hf Hf Hf O O O O Hf O Hf O O Hf O O O Ba O Tl Ba Tl Tl O O Ba O O Tl Ba", "tags": "01001111001000010100011011110001001000001110110010001011111100011010110121211222221112211222122211121112112111222212111121112122211212222221211111111111111111", "positions_angstrom": [[7.958, 3.794, 7.469], [6.288, 8.746, 9.858], [5.118, 6.359, 5.169], [9.864, 5.05, 5.918], [2.873, 9.753, 9.408], [0.715, 2.819, 9.566], [3.402, 3.495, 11.044], [5.767, 0.065, 11.698], [9.252, 0.925, 7.621], [0.346, 1.408, 5.488], [6.551, 2.774, 11.985], [6.62, 9.999, 7.483], [1.799, 3.466, 8.432], [5.679, 4.941, 7.258], [5.818, 0.955, 5.31], [0.078, 7.78, 11.932], [1.825, 1.175, 6.165], [7.077, 9.798, 11.053], [1.164, 7.209, 6.376], [4.845, 2.131, 5.861], [5.746, 4.946, 5.625], [4.691, 4.52, 11.316], [6.472, 3.831, 9.554], [1.703, 10.051, 6.171], [0.766, 1.332, 10.242], [2.82, 9.464, 13.492], [7.899, 6.814, 11.563], [7.083, 5.406, 11.811], [5.318, 7.782, 7.499], [0.31, 5.913, 6.95], [3.46, 8.271, 5.824], [2.209, 3.783, 12.02], [8.858, 8.914, 8.65], [5.643, 9.071, 8.432], [2.856, 8.904, 10.786], [2.117, 8.838, 8.249], [7.311, 4.863, 5.16], [4.976, 3.59, 5.109], [1.847, 2.175, 7.453], [2.095, 8.552, 6.651], [9.389, 7.512, 9.2], [8.246, 0.052, 12.149], [7.627, 0.329, 9.818], [9.296, 1.217, 5.991], [9.348, 6.772, 12.401], [3.1, 3.727, 9.391], [4.357, 10.012, 8.75], [9.771, 6.56, 7.975], [8.218, 6.724, 9.982], [6.4, 3.652, 7.942], [5.002, 7.804, 5.899], [8.697, 2.614, 5.415], [0.062, 7.772, 10.306], [8.28, 0.032, 5.442], [10.235, 0.206, 9.757], [10.396, 9.244, 12.627], [4.254, 7.488, 12.514], [8.899, 0.008, 8.897], [5.392, 1.569, 12.246], [1.546, 7.346, 12.458], [6.719, 10.214, 5.846], [3.318, 1.574, 5.587], [5.481, 2.404, 7.371], [0.341, 1.306, 11.848], [9.754, 0.281, 12.675], [8.514, 4.124, 5.973], [2.2, 0.672, 9.804], [6.064, 8.851, 5.221], [6.265, 4.138, 11.139], [4.101, 2.039, 11.364], [1.253, 4.799, 7.682], [2.921, 8.321, 12.337], [6.288, 2.392, 22.067], [8.914, 9.518, 19.782], [7.753, 2.39, 23.46], [10.175, 9.498, 18.202], [7.471, 2.433, 18.126], [1.035, 5.893, 22.071], [1.036, 9.397, 22.067], [1.038, 2.396, 22.077], [9.011, 9.406, 21.87], [3.799, 7.646, 23.826], [4.91, 9.452, 18.192], [10.196, 4.151, 20.101], [2.137, 9.37, 18.202], [6.605, 4.138, 23.889], [3.762, 9.407, 21.871], [1.032, 0.68, 18.62], [10.204, 2.303, 18.233], [3.798, 4.144, 23.837], [5.175, 7.641, 22.361], [7.758, 5.889, 23.459], [6.186, 7.515, 16.194], [1.36, 7.645, 23.879], [9.014, 2.393, 21.878], [5.169, 0.643, 22.359], [6.252, 4.133, 18.434], [4.974, 2.384, 18.237], [5.237, 1.439, 13.828], [10.419, 0.646, 22.362], [4.924, 0.616, 20.2], [5.949, 7.604, 18.143], [3.61, 9.404, 19.744], [6.611, 7.64, 23.885], [3.5, 5.852, 19.714], [6.199, 0.703, 18.414], [7.758, 9.394, 23.456], [3.56, 2.431, 19.695], [10.223, 0.67, 20.234], [2.105, 6.058, 18.115], [2.508, 5.893, 23.456], [6.285, 9.392, 22.071], [2.506, 2.394, 23.465], [9.045, 4.144, 23.833], [2.409, 4.124, 19.746], [1.354, 0.643, 23.889], [7.49, 8.784, 18.681], [7.378, 6.087, 18.511], [0.561, 4.166, 16.192], [7.687, 0.644, 19.852], [9.045, 0.642, 23.835], [9.978, 7.651, 20.184], [4.911, 4.152, 20.195], [8.908, 5.739, 19.78], [6.602, 0.643, 23.885], [2.327, 7.647, 20.113], [3.796, 0.646, 23.833], [1.357, 4.147, 23.891], [10.423, 7.646, 22.358], [8.808, 2.408, 19.686], [0.999, 7.661, 18.655], [10.422, 4.142, 22.365], [6.755, 0.253, 16.546], [9.012, 5.895, 21.874], [9.05, 7.647, 23.827], [3.765, 5.89, 21.873], [2.507, 9.397, 23.455], [3.763, 2.398, 21.879], [5.17, 4.139, 22.364], [2.418, 0.671, 20.037], [6.286, 5.888, 22.074], [0.949, 4.077, 18.088], [4.9, 7.631, 20.136], [6.606, 4.36, 16.431], [7.667, 4.099, 19.978], [5.409, 9.195, 14.178], [10.099, 5.998, 18.165], [8.451, 9.274, 16.146], [8.638, 5.79, 16.046], [4.567, 5.544, 15.601], [4.155, 6.61, 10.007], [9.797, 0.91, 14.156], [7.286, 8.27, 11.968], [7.338, 2.203, 15.131], [4.812, 5.794, 18.158], [2.197, 2.276, 18.021], [1.25, 8.763, 15.013], [1.432, 2.714, 14.101]]}, "structure_after_r2SCAN": {"cell_angstrom": [10.5, 10.5, 29.0], "elements": "O O O O Si O Si O O O O O Si O O Si Si Si O Si Si O O O Si O Si O O Si O O O Si O O O O O Si Si O O Si O O O O O Si Si O O O O O O Si Si O Si O O O Si Si O O Si O O Si O Hf Hf O O O O O O O O O O O O Hf O O Hf Hf O O O Hf Hf O O Hf O Hf Hf O Hf Hf Hf Hf O O Hf O Hf O O O O O O O O O O Hf O O O O Hf Hf Hf Hf O O O O Hf O Hf O O Hf O O O Ba O Tl Ba Tl Tl O O Ba O O Tl Ba", "tags": "01001111001000010100011011110001001000001110110010001011111100011010110121211222221112211222122211121112112111222212111121112122211212222221211111111111111111", "positions_angstrom": [[7.958, 3.794, 7.469], [6.305, 8.76, 9.854], [5.118, 6.359, 5.169], [9.864, 5.05, 5.918], [2.878, 9.751, 9.392], [0.729, 2.822, 9.563], [3.496, 3.365, 10.897], [5.882, 0.014, 11.776], [9.252, 0.925, 7.621], [0.346, 1.408, 5.488], [6.592, 2.718, 11.97], [6.62, 9.999, 7.483], [1.799, 3.466, 8.432], [5.679, 4.941, 7.258], [5.818, 0.955, 5.31], [0.144, 7.62, 11.81], [1.825, 1.175, 6.165], [7.15, 9.76, 11.055], [1.164, 7.209, 6.376], [4.845, 2.131, 5.861], [5.746, 4.946, 5.625], [4.708, 4.451, 11.293], [6.501, 3.814, 9.549], [1.703, 10.051, 6.171], [0.809, 1.333, 10.235], [2.741, 9.218, 13.475], [7.916, 6.762, 11.528], [7.099, 5.36, 11.814], [5.318, 7.782, 7.499], [0.31, 5.913, 6.95], [3.46, 8.271, 5.824], [2.309, 3.41, 11.9], [8.858, 8.914, 8.65], [5.643, 9.071, 8.432], [2.855, 8.892, 10.755], [2.117, 8.838, 8.249], [7.311, 4.863, 5.16], [4.976, 3.59, 5.109], [1.847, 2.175, 7.453], [2.095, 8.552, 6.651], [9.357, 7.495, 9.172], [8.37, -0.0, 12.147], [7.667, 0.329, 9.84], [9.296, 1.217, 5.991], [9.392, 6.65, 12.325], [3.147, 3.742, 9.298], [4.357, 10.012, 8.75], [9.771, 6.56, 7.975], [8.186, 6.694, 9.942], [6.4, 3.652, 7.942], [5.002, 7.804, 5.899], [8.697, 2.614, 5.415], [0.089, 7.654, 10.205], [8.28, 0.032, 5.442], [10.28, 0.211, 9.723], [10.514, 9.091, 12.431], [4.292, 7.377, 12.36], [8.925, 0.011, 8.901], [5.375, 1.531, 12.121], [1.614, 7.127, 12.277], [6.719, 10.214, 5.846], [3.318, 1.574, 5.587], [5.481, 2.404, 7.371], [0.432, 1.21, 11.836], [9.92, 0.108, 12.608], [8.514, 4.124, 5.973], [2.23, 0.679, 9.771], [6.064, 8.851, 5.221], [6.287, 4.088, 11.133], [4.326, 1.95, 10.957], [1.253, 4.799, 7.682], [2.943, 8.186, 12.232], [6.532, 2.018, 21.219], [9.153, 9.148, 18.95], [7.996, 2.015, 22.612], [10.415, 9.138, 17.372], [7.711, 2.041, 17.301], [1.279, 5.518, 21.222], [1.279, 9.023, 21.219], [1.282, 2.021, 21.229], [9.254, 9.031, 21.021], [4.043, 7.272, 22.978], [5.118, 9.071, 17.278], [10.443, 3.783, 19.278], [2.382, 9.0, 17.35], [6.849, 3.764, 23.041], [4.006, 9.032, 21.022], [1.27, 0.316, 17.778], [10.452, 1.936, 17.416], [4.041, 3.77, 22.989], [5.419, 7.266, 21.512], [8.001, 5.515, 22.611], [6.445, 7.116, 15.393], [1.604, 7.271, 23.031], [9.257, 2.019, 21.03], [5.413, 0.268, 21.511], [6.504, 3.777, 17.606], [5.233, 1.996, 17.392], [4.903, 1.508, 13.634], [10.663, 0.271, 21.514], [5.179, 0.215, 19.345], [6.202, 7.212, 17.327], [3.853, 9.028, 18.882], [6.854, 7.266, 23.037], [3.753, 5.474, 18.876], [6.473, 0.309, 17.621], [8.001, 9.02, 22.608], [3.816, 2.049, 18.831], [10.478, 0.296, 19.395], [2.345, 5.675, 17.325], [2.751, 5.518, 22.608], [6.528, 9.018, 21.222], [2.75, 2.019, 22.616], [9.289, 3.77, 22.985], [2.667, 3.729, 18.912], [1.597, 0.268, 23.04], [7.672, 8.461, 17.92], [7.609, 5.753, 17.737], [0.802, 3.831, 15.451], [7.949, 0.287, 19.05], [9.288, 0.268, 22.986], [10.214, 7.281, 19.35], [5.158, 3.776, 19.355], [9.143, 5.37, 18.957], [6.846, 0.268, 23.037], [2.574, 7.291, 19.279], [4.039, 0.271, 22.985], [1.6, 3.772, 23.043], [10.666, 7.271, 21.509], [9.058, 2.033, 18.857], [1.226, 7.275, 17.847], [10.665, 3.768, 21.517], [7.067, -0.143, 15.761], [9.256, 5.521, 21.025], [9.293, 7.272, 22.978], [4.008, 5.516, 21.025], [2.75, 9.023, 22.606], [4.006, 2.023, 21.03], [5.413, 3.765, 21.516], [2.671, 0.302, 19.174], [6.53, 5.514, 21.226], [1.174, 3.74, 17.333], [5.139, 7.272, 19.285], [6.935, 4.056, 15.652], [7.923, 3.723, 19.126], [5.342, 9.157, 14.175], [10.34, 5.619, 17.36], [8.842, 8.95, 15.26], [8.943, 5.488, 15.164], [4.901, 5.201, 14.658], [4.202, 6.544, 9.922], [10.03, 0.566, 14.14], [7.367, 8.235, 11.934], [7.709, 1.92, 14.552], [5.051, 5.412, 17.323], [2.447, 1.897, 17.133], [1.538, 7.911, 14.896], [2.068, 2.066, 14.017]]}, "run_times": ["melt and quench of 2 cells with the learned potential PET-MAD, 64 runs (158 atoms): 1,939 to 5,186 s each on 4 vCPUs (AMD EPYC, Intel Xeon).", "r²SCAN relaxation, 123 runs (158 atoms): 122 to 1,612 s each on 16 vCPUs (AMD EPYC, Intel Xeon).", "HSE06 single point, 4 runs (158 atoms): 371 to 1,193 s each on 16 vCPUs (AMD EPYC, Intel Xeon)."]}